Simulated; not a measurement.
{"formula": "MnCoSn4", "space_group": "I4/m", "property": "plasma frequency and Fermi velocity", "method": {"name": "r²SCAN", "program": "The DFT code and BoltzTraP2 26.3.1", "known_error": "In our tests on 28 metals, its plasma frequencies missed the measured ones by 13% in the median and were mostly too high, most of all in the magnets Fe and FeSn, at 1.7 and 2.6 times the measured."}, "notes": ["BoltzTraP2 interpolated the bands from 860 irreducible k-points. The sums over the Fermi surface are at 300 K, without spin–orbit coupling. The plasma frequency is Drude's, unscreened. All electrons are taken to have one mean free path λ, which isn't calculated. Correlations that make electrons heavier are left out.", "These are the figures of the magnetic order that is given, and can change much with that order.", "The remaining notes are on the crystal's structure and ground state.", "r²SCAN puts the magnetic metals Cr, Fe and Co too low in energy beside many of their compounds, so one that has been made can seem unstable, most of all where that element is among its competing phases. r²SCAN puts grey tin, the reference for Sn, about 0.1 eV per atom too far below white tin, the metal (against the real difference in Mehl et al., arXiv:2010.07168). So a metal's formation energy can be about 0.1 eV too high for each Sn atom, as our fit to measured intermetallics also finds, with a wide scatter. That changes its energy above the hull only where elemental Sn is a competing phase.", "r²SCAN can give a metal moments that are too large, or that the real one lacks, and can choose the wrong order."], "caution": "The crystal's structure or ground state is in some doubt; see the notes after the results.", "structure": {"cell": {"a": 6.48, "c": 11.56}, "sites": [["Mn", "2a", 0, 0, 0], ["Mn", "2b", 0, 0, 0.5], ["Co", "4e", 0, 0, 0.2337], ["Sn", "16i", 0.1581, 0.333, 0.3644]], "relaxed_in": "r²SCAN", "starting_structure": "a calculated one from the Alexandria database"}, "values": {"plasma_frequency_eV": 2.76, "rms_fermi_velocity_1e5_m_per_s": 5.31, "resistivity_times_mean_free_path_1e-16_ohm_m2": 37.7, "lowest_plasma_frequency_eV": 2.59, "highest_plasma_frequency_eV": 3.08, "resistivity_times_mean_free_path_along_best_axis_1e-16_ohm_m2": 30.3, "resistivity_times_mean_free_path_along_worst_axis_1e-16_ohm_m2": 43.0, "spin_polarisation_of_current_percent": 87}, "ground_state": {"method": "r²SCAN", "program": "dft", "energy_above_hull_meV_per_atom": 136, "magnetic_order": "ferrimagnetic"}, "notes_on_the_results": {"notes": ["The plasma frequency is 2.59 eV in the ab plane and 3.08 along c, with a root mean square of 2.76.", "The resistivity times λ is 43.0 × 10⁻¹⁶ Ω m² in the ab plane and 30.3 along c, with a harmonic mean of 37.7.", "The mean plasma frequency is 2.68 eV for the majority spin and 0.70 eV for the minority spin, which add in squares. In these sums the two spins have 0.18 and 0.02 states per eV and atom, with root-mean-square velocities of 5.48 and 3.87 × 10⁵ m/s. With one relaxation time, the current's spin polarisation is 87%, in favour of the majority spin.", "The remaining notes are on the crystal's structure and ground state.", "The crystal's relaxation began in space group I4/mcm with 12 atoms in the primitive cell, and didn't keep that symmetry.", "Another structure of this formula, one from the Materials Project in space group I422, lies 10 meV per atom below the crystal.", "Against the structure on which the magnetic orders were first compared, the lowest one's relaxation strains the crystal by up to 2.1% and shifts atoms by up to 0.18 Å."]}, "run_times": {"this_property": ["r²SCAN single point with band energies, 8 runs (12 atoms, 432 k-points, spin-polarised): from 28 s (bands at 48 k-points) to 79 s (bands at 320 k-points) on 16 vCPUs (AMD EPYC), summing to 6.9 min.", "BoltzTraP2, band interpolation and Boltzmann transport, 4 runs (12 atoms, 18 bands): from 9 s (48 irreducible k-points) to 13 s (860 irreducible k-points) on 4 vCPUs (AMD EPYC), summing to 40 s.", "Together these used 1.9 vCPU-hours."]}}